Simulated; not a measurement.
{"formula": "CuPdS4", "space_group": "P-1", "property": "plasma frequency and Fermi velocity", "method": {"name": "r²SCAN+rVV10", "program": "The DFT code and BoltzTraP2 26.3.1", "known_error": "In our tests on 28 metals, its plasma frequencies missed the measured ones by 13% in the median and were mostly too high, most of all in the magnets Fe and FeSn, at 1.7 and 2.6 times the measured."}, "notes": ["BoltzTraP2 interpolated the bands from 451 irreducible k-points. The sums over the Fermi surface are at 300 K, without spin–orbit coupling. The plasma frequency is Drude's, unscreened. All electrons are taken to have one mean free path λ, which isn't calculated. Correlations that make electrons heavier are left out."], "structure": {"cell": {"a": 4.903, "b": 5.554, "c": 8.702, "alpha": 90.69, "beta": 103.97, "gamma": 91.63}, "sites": [["Cu", "2i", 0.1303, 0.5125, 0.7107], ["Pd", "1a", 0, 0, 0], ["Pd", "1f", 0.5, 0, 0.5], ["S", "2i", 0.0228, 0.1128, 0.7455], ["S", "2i", 0.1008, 0.3956, 0.0926], ["S", "2i", 0.3278, 0.3906, 0.5049], ["S", "2i", 0.3421, 0.8938, 0.7242]], "relaxed_in": "r²SCAN+rVV10", "starting_structure": "a calculated one from the Alexandria database"}, "values": {"plasma_frequency_eV": 2.12, "rms_fermi_velocity_1e5_m_per_s": 3.12, "resistivity_times_mean_free_path_1e-16_ohm_m2": 35.9, "lowest_plasma_frequency_eV": 1.21, "highest_plasma_frequency_eV": 2.76, "resistivity_times_mean_free_path_along_best_axis_1e-16_ohm_m2": 22.4, "resistivity_times_mean_free_path_along_worst_axis_1e-16_ohm_m2": 93.1}, "ground_state": {"method": "r²SCAN+rVV10", "program": "dft", "energy_above_hull_meV_per_atom": 70, "magnetic_order": "none"}, "notes_on_the_results": {"notes": ["The plasma frequency is 2.76 eV at 2° from the normal to the ac plane, 2.11 at 5° from [10−1] and 1.21 at 27° from [101], with a root mean square of 2.12. On their own k-mesh, these sums have 0.34 states per eV and atom at the Fermi level.", "The resistivity times λ is 22.4 × 10⁻¹⁶ Ω m² at 3° from the normal to the ac plane, 35.5 at 4° from [10−1] and 93.1 at 29° from the normal to the bc plane, with a harmonic mean of 35.9.", "The remaining notes are on the crystal's structure and ground state.", "The crystal's relaxation began in space group C2/c with 12 atoms in the primitive cell, and didn't keep that symmetry."]}, "run_times": {"this_property": ["r²SCAN+rVV10 single point with band energies, 2 runs (12 atoms, 216 k-points): 1.9 min (bands at 176 k-points) and 3.2 min (bands at 320 k-points) on 4 vCPUs (Intel Xeon).", "r²SCAN+rVV10 single point with band energies (12 atoms, 216 k-points, bands at 451 k-points): 22 s on 16 vCPUs (Intel Xeon).", "BoltzTraP2, band interpolation and Boltzmann transport, 2 runs (12 atoms, 4 bands): 4 s (176 irreducible k-points) and 5 s (451 irreducible k-points) on 4 vCPUs (AMD EPYC).", "Together these used 27 vCPU-minutes."]}}